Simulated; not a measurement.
{"fragment": "CH3CH(CH3)NH2", "formula": "C3H9N", "face": "NiAl(110)", "about": "Part of a network of reactions for the thermal atomic layer deposition of NiAl on itself. The slab was cut from the crystal at rev-vdW-DF2's lattice (a = 2.881 Å), and is 6.2 Å thick, with its lowest 50% of atoms held and Al and Ni outermost. In rev-vdW-DF2 it had the lowest surface energy of 8 endings of 5 low-index faces that aren't polar, each in its smallest cell, at chemical potentials midway between those of the film's equilibria with its two neighbouring solids. In rev-vdW-DF2's tests of this slab with Cl, CO and an adatom, a finer k-mesh than the energies' moved an energy of adsorption by up to 0.02 eV (1.2%), a wider cell (where the site was the same) by 0.01 eV (1.1%), and more held layers by 0.04 eV (2.9%), where the percentages are of those energies' mean size.", "method": "Plane-wave PAW DFT. rev-vdW-DF2 made the structures and vibrations, from starts that learned potentials proposed, and r²SCAN+rVV10, optB88-vdW and RPBE are single points on those structures. optB88-vdW is close kin to rev-vdW-DF2, so their agreement shows little, and RPBE has no dispersion, so it binds large fragments too weakly. A star marks what is adsorbed. Each fragment is alone in its cell on a clean face, where a film that grows is crowded and rough. Energies are electronic, with no zero-point energy unless they say so. The slab is Al32Ni32, with its lowest 32 atoms held, in a cell of 0.94 nm² by 25 Å, with a dipole correction. Its k-mesh is 2×2 shifted for structures and 3×3 for energies, which are extrapolated from a Gaussian smearing of 0.2 eV. Each energy had a search for lower electronic states. rev-vdW-DF2's also tested for a magnet, and the other methods have spin only where it found one. Free molecules and solids were relaxed in rev-vdW-DF2 too, in cells and meshes of their own, and each method has one cutoff for them and the slab. Atoms count as bonded within 1.22 times the sum of their covalent radii plus 0.1 Å, and hollows of different stacking aren't told apart. Wavenumbers are with the slab held still, so by the reduced mass the stretch of a bond to one of its atoms is too low, by up to about half where that atom is much the lighter.", "search": "The learned potential PET-MAD relaxed 112 starts, which were made by docking it at random sites. It then tried 64 changes to the lowest. Another learned potential relaxed 144 more starts. DFT relaxed 5 of the proposed structures.", "known_errors": ["Against 9 binding energies of H, O and small molecules on Ru, Rh and Ir, derived from measurements, the mean absolute error was 0.33 eV (29% of the mean size) in rev-vdW-DF2, 0.49 (43%) in r²SCAN+rVV10, 0.33 (29%) in optB88-vdW and 0.29 (25%) in RPBE. In rev-vdW-DF2, all of them were too strong. RPBE's error is mostly that of NH₃ and two alkanes, which it binds too weakly or not at all. In rev-vdW-DF2, 7 differences between them of over 0.2 eV (0.61 on average) were 25% off, and 100% had the right sign. So rev-vdW-DF2 missed our pass mark (0.2 eV and 25%, with differences under 50% off and 85% right in sign). Trends between faces are barely tested. No measured case had a halogen, a precursor or a large ligand, or was on Mo or a compound.", "A random 75 early fragments were searched again, about three times as hard and from another seed. In rev-vdW-DF2 that found a state over 0.1 eV lower (3% of a mean formation energy) in 6 of them, by at most 0.8 eV. The larger ones among them had had about 50 to 65 starts on PET-MAD, where later ones have 112."], "adsorption_energy_eV": {"reaction": "CH3CH(CH3)NH2(g) → CH3CH(CH3)NH2*", "rev-vdW-DF2": -1.15, "r²SCAN+rVV10": -1.26, "optB88-vdW": -1.2, "RPBE": -0.41, "range": "0.85 eV, 85% of their mean size (0.11 eV without RPBE)", "signs": "agree"}, "formation_energy_eV": {"reaction": "3 CH4(g) + NH3(g) → CH3CH(CH3)NH2* + 3 H2(g)", "rev-vdW-DF2": 0.93, "r²SCAN+rVV10": 1.09, "optB88-vdW": 0.88, "RPBE": 2.15, "range": "1.27 eV, 101% of their mean size (0.21 eV without RPBE)", "signs": "agree"}, "desorption": {"about": "Whole, by detailed balance with an ideal gas, assuming that every collision sticks with no barrier, on 15 sites a nm². It may react sooner. The adsorbate's atoms vibrate harmonically on a rigid slab, with imaginary modes and those under 50 cm⁻¹ raised to that, which understates the entropy of what is loosely bound.", "°C": [200, 300, 400], "rev-vdW-DF2_zero_point_change_on_adsorbing_eV": 0.06, "free_energy_of_adsorption_at_10_Pa_eV": {"rev-vdW-DF2": [0.15, 0.4, 0.65], "r²SCAN+rVV10": [0.04, 0.29, 0.54], "optB88-vdW": [0.09, 0.34, 0.59]}, "log10_rate_constant_per_s": {"rev-vdW-DF2": [5.6, 7.5, 8.8], "r²SCAN+rVV10": [4.4, 6.5, 8.0], "optB88-vdW": [5.0, 7.0, 8.4], "range": [1.2, 1.0, 0.8]}, "unbound_at_this_structure_or_too_weakly_bound_for_a_rate_in": ["RPBE"]}, "in_rev-vdW-DF2": {"bonded": "N to 1 Al", "bonds_to_the_slab_Å": {"N11–Al(s)": [2.09]}, "own_bonds_Å": {"C1–C5": 1.52, "C5–C7": 1.52, "C5–N11": 1.5}, "bader_charge_e": -0.09, "bader_charges_e": {"C1": 0.02, "C5": 0.3, "C7": 0.01, "N11": -1.17}, "work_function_eV": {"clean": 4.89, "with_it": 3.73}, "largest_move_of_a_slab_atom_Å": 0.19, "wavenumbers_cm-1": "25 44 63 103 131 213 238 284 367 391 502 583 797 904 924 936 1018 1040 1143 1161 1210 1328 1345 1355 1372 1426 1433 1447 1451 1560 2875 2910 2931 2971 2997 3010 3014 3267 3342", "poses_and_their_eV_above_it_on_the_structures_mesh": [["N to 1 Al", 0.0], ["N to 1 Al", 0.03], ["N to 1 Al", 0.08], ["N to 1 Ni", 0.44]], "structure_Å": "C1 0.00 0.00 4.36; H2 0.10 1.06 4.07; H3 -0.89 -0.11 4.99; H4 0.88 -0.27 4.96; C5 -0.09 -0.89 3.12; H6 0.81 -0.74 2.50; C7 -0.20 -2.37 3.46; H8 0.68 -2.70 4.02; H9 -1.10 -2.56 4.08; H10 -0.27 -2.98 2.54; N11 -1.25 -0.50 2.26; H12 -2.12 -0.94 2.59; H13 -1.42 0.52 2.33; Al(s) -1.13 -0.73 0.19"}, "run_times": ["a search for a fragment's poses with the learned potential PET-MAD (77 atoms): 520 s on 16 vCPUs (AMD EPYC).", "relaxations with a learned potential, and not DFT (77 atoms): 28 s on one shared H100.", "rev-vdW-DF2 relaxation of a slab, 6 runs (64 to 77 atoms): 23 to 208 s each on 16 vCPUs (AMD EPYC).", "rev-vdW-DF2 single point on a slab, with a search for lower electronic states, 3 runs (64 to 77 atoms): 12 to 188 s each on 16 vCPUs (AMD EPYC).", "r²SCAN+rVV10 single point on a slab, with a search for lower electronic states, 2 runs (64 to 77 atoms): 68 to 136 s each on 16 vCPUs (AMD EPYC).", "optB88-vdW single point on a slab, with a search for lower electronic states, 2 runs (64 to 77 atoms): 25 to 42 s each on 16 vCPUs (AMD EPYC).", "RPBE single point on a slab, with a search for lower electronic states, 2 runs (64 to 77 atoms): 17 to 36 s each on 16 vCPUs (AMD EPYC).", "rev-vdW-DF2 force constants of an adsorbate by finite differences in the DFT code, 3 runs (77 atoms): 344 to 416 s each on 16 vCPUs (AMD EPYC)."]}